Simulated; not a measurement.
{"formula": "EuCr2F12", "space_group": "P-1", "property": "magnetic ground state among collinear orders", "method": {"name": "r²SCAN+U+rVV10 (U = 1 eV on Cr)", "program": "dft", "known_error": "On oxides and halides with a U in our tests, it told rightly whether a magnet has a net moment or is an antiferromagnet in 158 of 184, missed measured ordered moments by 0.3 μB on average, and gave an order to 10 of 11 that really have none. Its competing phases and elements may have used any of our builds. Put on one zero, their energies agreed within 0.13 meV per atom in nine of ten, but about one magnetic run in fifty ended in another state."}, "notes": ["The moments are spins alone, and a site's is that within a sphere whose radius is about 0.4 of its atom's shortest bond.", "A label such as Cr2 counts that element's sites, in the structure's order.", "The polarisation is averaged over about 0.1 eV.", "r²SCAN can make the volume of a compound of divalent Eu 5% too small. It also binds trivalent Eu too weakly, by about 0.6 eV for each Eu atom beyond its usual error, in our test against measurement.", "With a U, an order of the d orbitals can distort a crystal far more than it really does."], "caution": "Some of these results are doubtful; see the notes after them.", "structure": {"cell": {"a": 4.689, "b": 9.253, "c": 9.734, "alpha": 119.61, "beta": 93.65, "gamma": 99.68}, "sites": [["Eu", "2i", 0.0023, 0.2321, 0.0103], ["Cr", "2i", 0.2708, 0.336, 0.7367], ["Cr", "2i", 0.3196, 0.8247, 0.7266], ["F", "2i", 0.027, 0.3156, 0.2845], ["F", "2i", 0.0745, 0.7744, 0.2556], ["F", "2i", 0.1352, 0.3953, 0.6104], ["F", "2i", 0.1517, 0.911, 0.632], ["F", "2i", 0.1679, 0.5207, 0.9078], ["F", "2i", 0.1842, 0.98, 0.9144], ["F", "2i", 0.3369, 0.0056, 0.2027], ["F", "2i", 0.3609, 0.1648, 0.5851], ["F", "2i", 0.3781, 0.5219, 0.1997], ["F", "2i", 0.3921, 0.2749, 0.8843], ["F", "2i", 0.4356, 0.6694, 0.5704], ["F", "2i", 0.4627, 0.7655, 0.8714]], "relaxed_in": "r²SCAN+U+rVV10 (U = 1 eV on Cr)", "starting_structure": "a guess, made by putting other elements into another crystal's structure, and relaxing or resizing it with learned potentials"}, "values": {"magnetic_order": "ferromagnetic", "kind_of_order_is_decided_in_this_method": false, "net_moment_μB_per_formula_unit": 9.0, "magnetisation_T": 0.59, "site_moments_μB": {"Eu": 6.0, "Cr2": 1.41, "Cr1": 0.99, "F8": -0.04, "F11": -0.03}, "spin_polarisation_at_fermi_level_percent": 100, "whole_band_gap_of_the_insulating_spin_eV": 3.04, "list_of_orders_from_another_structure_or_filling": [{"order": "parallel spins", "energy_meV_per_magnetic_atom": 0}, {"order": "spins opposed in none of the Cr–Cr pairs at 4.56 Å, all at 4.58 Å, 2/3 at 4.62 Å and none of the Cr–Eu pairs at 3.35 Å", "energy_meV_per_magnetic_atom": 3.3}, {"order": "spins opposed in all of the Cr–Cr pairs at 4.56 Å, none at 4.58 Å, none at 4.62 Å and all of the Cr–Eu pairs at 3.35 Å", "energy_meV_per_magnetic_atom": 6.8}, {"order": "Cr opposed to Eu (spins opposed in none of the Cr–Cr pairs at 4.56 Å, none at 4.58 Å, none at 4.62 Å and all of the Cr–Eu pairs at 3.35 Å)", "energy_meV_per_magnetic_atom": 12.1}]}, "ground_state": {"method": "r²SCAN+U+rVV10", "program": "dft", "energy_above_hull_meV_per_atom": 45}, "notes_on_the_results": {"notes": ["By their coarse meshes of k-points, the list's energies can be several meV off.", "The runs in the list of orders had another structure, spin state or filling of the orbitals than the ground state, so their energies don't measure the coupling of its spins.", "The crystal's relaxation began in space group P-1 with 15 atoms in the primitive cell, and didn't keep that symmetry.", "Its Eu has a moment of about 6 μB, which marks it as trivalent, or nearly so. The real trivalent ion has no moment in its ground state, since its orbital moment, which is left out here, cancels its spin. r²SCAN+U+rVV10 also puts its one empty majority-spin 4f level at or just above the Fermi level, which closes any real gap or makes it far too narrow.", "The magnetic order is undecided, since an order that lay near or below parallel spins in rougher runs has no final run on this structure. The values are for the lowest that has one.", "This is the lowest state found from 30 collinear starts. The list's distances and energies, per Eu or Cr atom, are from rougher runs with fewer k-points, on the structure to which parallel spins first relaxed. With the two compared states relaxed and with the full k-points, the best other state of short period, with Cr opposed to Eu, lies 8.6 meV per Eu or Cr atom higher. An order that turns over less often, as with two layers up and two down, or unevenly, as with one spin in four, lies closer to parallel spins, at +6.9 meV per Eu or Cr atom with the full k-points, but isn't counted as the best other state. The list leaves out further states, from +7.5 up.", "Parallel spins gain 22 meV per Eu or Cr atom by a distortion that changes the crystal's symmetry, to which an opposed order led. Much of that gain may come from another filling of the f orbitals, and not from the atoms' moves.", "Another order, which lay 3.3 meV per Eu or Cr atom above parallel spins in the rougher runs, has no final run on this state's structure. So their lead may be smaller.", "The electrons with a U may settle in several states, and this is the lowest that a search found in this cell. The orbitals with a U have less symmetry than the starting structure, and the atoms were free to follow.", "It is a half-metal, with its gap in the minority spin. r²SCAN puts europium's filled 4f states too high, which often closes a gap, and then makes its magnetic order and spin polarisation unreliable. In that functional the crystal's electrons nearly fill whole bands, so the real one may well be a semiconductor."]}}